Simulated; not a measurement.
{"formula": "Mo7Mn", "space_group": "R-3m", "property": "altermagnetism and spin splitting", "method": {"name": "r²SCAN", "program": "dft", "known_error": "Its classing of a given order agreed with a second analysis for all 137 antiferromagnets in our tests, so it is as sure as the calculated order and structure."}, "notes": ["The remaining notes are on the crystal's structure and ground state.", "r²SCAN can give a metal moments that are too large, or that the real one lacks, and can choose the wrong order."], "values": {"is_altermagnet": false, "largest_spin_moment_within_a_sphere_μB": 3.37}, "structure": {"cell": {"a": 8.886, "c": 10.828}, "sites": [["Mo", "6c", 0, 0, 0.1234], ["Mo", "18h", 0.1682, 0.8318, 0.4582], ["Mo", "18h", 0.1666, 0.8334, 0.7084], ["Mn", "6c", 0, 0, 0.3768]], "relaxed_in": "r²SCAN", "starting_structure": "a calculated one from the Alexandria database"}, "ground_state": {"method": "r²SCAN", "program": "dft", "energy_above_hull_meV_per_atom": 52, "magnetic_order": "antiferromagnetic"}, "notes_on_the_results": {"notes": ["In the calculated order, spins are opposed in all of the Mn–Mn pairs at 2.67 Å. The real crystal's pattern can be another.", "It isn't an altermagnet, since an inversion takes one spin's atoms to the other's, which makes the two spins' bands the same at every k-point. None of the orders that were searched is one."]}}